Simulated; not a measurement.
{"material": "amorphous Y₀.₉La₀.₁O₀.₉₁N₀.₃₉ on monolayer MoS₂", "family": "amorphous insulators on monolayer channels", "design": {"channel": "MoS2", "host": "Y", "guest": "La", "share": 0.1, "nitrogen": 0.3}, "what": "one periodic stack of amorphous Y₀.₉La₀.₁O₀.₉₁N₀.₃₉ and monolayer MoS₂, with two interfaces", "formula": "La5Mo12Y43H8N20O46S24", "method": "A stack is periodic, with one perfect trigonal prismatic sheet of 12 formula units between the two faces of a film of the insulator. The film was melted and quenched alone by the learned potential PET-MAD, with every mass set to 25 u, and four hydrogens on each face, which extra anions balance (two H₂O in an oxide). Restraints kept it within 21 Å, the anions apart, and each hydrogen on an anion near its face. That potential, with D3's dispersion, laid the sheet on the film and set the stack's height. Then r²SCAN+rVV10 relaxed its atoms for up to about eight steps at Γ, and r²SCAN at one other k-point lined up the sheet and the film's middle by the potentials at their atoms. The insulator's edges are medians over 6 cells of the glass alone, which PET-MAD quenched and r²SCAN relaxed. They are from PBE0 with 1/ε∞ of exact exchange, in one snapshot of PET-MAD's zero-point and 300 K vibrations. The sheet is cut from the 2H crystal, as r²SCAN+rVV10 relaxes that. Its edges are the free sheet's in HSE06, each moved as spin–orbit coupling moves r²SCAN's. The code is our DFT code, but for the crystal, the spin–orbit shifts and the glass's ε∞, which are VASP's.", "check_against_measurements": {"summary": "This method failed its check, against 20 barriers for holes by photoemission on MoS₂ and WS₂ of one or more layers. A change of insulator was 1.31 eV off (root mean square), where 0.5 was allowed and predicting no change gives 1.28. The values were 1.0 eV off, and the worst, one each of TiO₂ and ZnO, 2.5 eV. Three changes of channel on silica were 0.95 eV off, against 0.57. Six conduction edges by internal photoemission were from 0.4 eV too low to 1.4 eV too high. These figures are from before hydrogen was tethered to the anions in the melt. The channel's gap, which the barrier for electrons subtracts, is unchecked, as are the density, the permittivity and the bonds.", "properties": {}}, "caveats": ["The barriers rest on the dipoles of the film's faces, which the potential and the assumed amount of hydrogen set, and the standard errors leave that out. The potential feels no long-range field, and nothing keeps a film unpolarised. So a stack's barriers are for the film's middle, between faces whose own can differ by 2 eV. An insulator that is grown on a sheet may meet it quite differently, and its screening of the sheet's gap isn't included.", "A stack has a gap if r²SCAN gives it over 0.3 eV at its one k-point. The others are averaged in, and the mean is unsound if they are the majority.", "By our own rule, a cell is partly crystallised if its cations' strongest Bragg peak is over half a perfect crystal's. Glassy ones have 0.15 to 0.4 of it, and some lie between.", "The hybrid's gaps of these glasses can miss those of real films by about 2 eV either way. Silica's is 9.9 eV against a measured 8.9 (Afanas'ev and Stesmans, 2000).", "The quick quench leaves defects in some films, such as molecules of water, or silicon with under four anions."], "this_stack": {"electron_barrier_ev": null, "hole_barrier_ev": null, "r2scan_gap_at_one_k_point_ev": 0.094}, "mean_of_all_stacks": {"electron_barrier_ev": null, "hole_barrier_ev": null, "percent_with_a_gap": 0.0}, "partly_crystallised": false, "strongest_bragg_peak_of_the_cations": 0.321, "closest_pair_across_without_hydrogen": {"atoms": "S–N", "angstrom": 2.79}, "hydrogens_on_no_anion": 0, "oxygens_with_two_or_more_hydrogens": 0, "quench_ps": 14.1, "structure_from_learned_potential": {"lattice_angstrom": [[11.0, 0.0, 0.0], [-5.5, 9.526, 0.0], [0.0, 0.0, 26.305]], "sites_fractional": [["Mo", 0.1834, 0.7084, 0.0614], ["S", 0.8526, 0.3747, 0.0027], ["S", 0.8489, 0.3733, 0.1209], ["Mo", 0.3494, 0.0406, 0.0588], ["S", 0.0175, 0.7057, 0.0009], ["S", 0.019, 0.7124, 0.1191], ["Mo", 0.187, 0.2089, 0.0585], ["S", 0.8499, 0.8739, 0.9998], ["S", 0.8504, 0.8714, 0.1173], ["Mo", 0.3507, 0.5405, 0.0606], ["S", 0.0183, 0.2128, 0.002], ["S", 0.0225, 0.2096, 0.118], ["Mo", 0.517, 0.8736, 0.0599], ["S", 0.1809, 0.5416, 0.0047], ["S", 0.1858, 0.543, 0.1212], ["Mo", 0.5173, 0.3745, 0.0591], ["S", 0.1843, 0.0412, 0.9988], ["S", 0.1837, 0.0422, 0.1176], ["Mo", 0.6829, 0.7062, 0.0589], ["S", 0.352, 0.3767, 0.9999], ["S", 0.3514, 0.3728, 0.1185], ["Mo", 0.8509, 0.0409, 0.0595], ["S", 0.5155, 0.7066, 0.0005], ["S", 0.5184, 0.7067, 0.1188], ["Mo", 0.6843, 0.2068, 0.0605], ["S", 0.3484, 0.871, 0.0008], ["S", 0.3504, 0.877, 0.119], ["Mo", 0.8508, 0.5414, 0.0609], ["S", 0.5194, 0.2077, 0.0003], ["S", 0.5157, 0.2072, 0.1181], ["Mo", 0.0182, 0.8751, 0.0585], ["S", 0.6853, 0.5403, 0.0002], ["S", 0.6813, 0.5409, 0.1189], ["Mo", 0.0178, 0.3764, 0.0625], ["S", 0.6841, 0.0413, 0.0007], ["S", 0.6846, 0.041, 0.1192], ["N", 0.3279, 0.6739, 0.7983], ["Y", 0.4285, 0.923, 0.6822], ["Y", 0.5915, 0.3263, 0.6195], ["Y", 0.1602, 0.0287, 0.8583], ["O", 0.6525, 0.8258, 0.528], ["O", 0.5142, 0.0813, 0.3732], ["O", 0.1303, 0.8147, 0.8459], ["Y", 0.3065, 0.4763, 0.8247], ["N", 0.3597, 0.1293, 0.5024], ["O", 0.7372, 0.8621, 0.8453], ["O", 0.6796, 0.3236, 0.4362], ["Y", 0.3072, 0.0262, 0.5781], ["Y", 0.0506, 0.0443, 0.2684], ["N", 0.0092, 0.0991, 0.8847], ["O", 0.5838, 0.8602, 0.3147], ["Y", 0.8028, 0.5954, 0.6943], ["Y", 0.7573, 0.5861, 0.2961], ["N", 0.9182, 0.5171, 0.3182], ["Y", 0.129, 0.7603, 0.2603], ["O", 0.5041, 0.8588, 0.2223], ["Y", 0.4332, 0.3639, 0.5185], ["O", 0.826, 0.4569, 0.6289], ["O", 0.5632, 0.824, 0.6357], ["N", 0.2216, 0.5133, 0.8968], ["N", 0.0235, 0.1364, 0.5211], ["Y", 0.0472, 0.2092, 0.7538], ["O", 0.1003, 0.6396, 0.4243], ["Y", 0.8151, 0.308, 0.7857], ["O", 0.4155, 0.5393, 0.643], ["Y", 0.6986, 0.5276, 0.4317], ["Y", 0.762, 0.9405, 0.6938], ["Y", 0.316, 0.0577, 0.3408], ["Y", 0.6079, 0.9847, 0.5757], ["Y", 0.5954, 0.66, 0.589], ["O", 0.5293, 0.0994, 0.6221], ["O", 0.2443, 0.0055, 0.25], ["O", 0.3244, 0.0424, 0.7025], ["Y", 0.519, 0.0999, 0.4605], ["O", 0.5237, 0.5207, 0.8039], ["O", 0.797, 0.6895, 0.3734], ["O", 0.4798, 0.9421, 0.875], ["Y", 0.6096, 0.9502, 0.8077], ["N", 0.2349, 0.8137, 0.3315], ["Y", 0.1384, 0.3755, 0.5335], ["Y", 0.7395, 0.2939, 0.3534], ["O", 0.1654, 0.5684, 0.26], ["N", 0.3524, 0.6004, 0.3599], ["O", 0.8195, 0.7602, 0.6157], ["Y", 0.962, 0.9929, 0.5932], ["O", 0.0594, 0.3583, 0.8124], ["La", 0.7503, 0.6652, 0.8146], ["N", 0.5878, 0.1585, 0.7928], ["N", 0.0488, 0.0876, 0.6721], ["O", 0.1846, 0.9652, 0.4075], ["O", 0.559, 0.8843, 0.7312], ["O", 0.8833, 0.6121, 0.4804], ["O", 0.8995, 0.0514, 0.2132], ["N", 0.7051, 0.1342, 0.5071], ["Y", 0.1197, 0.535, 0.3584], ["Y", 0.4746, 0.6846, 0.4698], ["Y", 0.4197, 0.4319, 0.3518], ["N", 0.9521, 0.3238, 0.3976], ["N", 0.2292, 0.2116, 0.3307], ["Y", 0.7993, 0.0085, 0.479], ["O", 0.3476, 0.8428, 0.5735], ["Y", 0.2777, 0.7495, 0.8707], ["Y", 0.005, 0.3018, 0.8918], ["N", 0.6382, 0.4892, 0.5547], ["Y", 0.176, 0.7404, 0.499], ["O", 0.9777, 0.8236, 0.2933], ["N", 0.8909, 0.0553, 0.3156], ["Y", 0.5511, 0.1622, 0.8765], ["O", 0.3888, 0.8351, 0.4605], ["O", 0.5431, 0.5705, 0.2851], ["Y", 0.4142, 0.6666, 0.2747], ["O", 0.0325, 0.7289, 0.7003], ["Y", 0.2646, 0.3122, 0.6552], ["N", 0.0688, 0.537, 0.5439], ["La", 0.4752, 0.6314, 0.7234], ["La", 0.1105, 0.6056, 0.7482], ["La", 0.4416, 0.2465, 0.7641], ["O", 0.9354, 0.9875, 0.4208], ["Y", 0.8856, 0.6308, 0.5638], ["Y", 0.9196, 0.3171, 0.6365], ["Y", 0.0314, 0.7633, 0.3785], ["O", 0.141, 0.0798, 0.7814], ["O", 0.6331, 0.8656, 0.4222], ["O", 0.6166, 0.4098, 0.3482], ["Y", 0.1038, 0.9468, 0.7157], ["O", 0.4876, 0.4906, 0.4401], ["O", 0.8107, 0.0844, 0.6212], ["O", 0.7505, 0.2314, 0.2727], ["O", 0.1338, 0.3813, 0.6157], ["O", 0.2797, 0.6953, 0.6838], ["O", 0.8749, 0.5769, 0.2219], ["O", 0.364, 0.2484, 0.5986], ["O", 0.3788, 0.1941, 0.8537], ["Y", 0.716, 0.0248, 0.2593], ["O", 0.9729, 0.3652, 0.7138], ["N", 0.7974, 0.3018, 0.8744], ["O", 0.8173, 0.091, 0.7612], ["O", 0.2769, 0.3725, 0.738], ["La", 0.885, 0.3802, 0.4757], ["Y", 0.431, 0.841, 0.3752], ["Y", 0.9367, 0.4217, 0.2463], ["O", 0.5712, 0.4036, 0.6915], ["N", 0.3654, 0.5329, 0.5353], ["Y", 0.035, 0.1807, 0.3755], ["Y", 0.124, 0.0259, 0.4787], ["N", 0.0831, 0.8798, 0.5459], ["N", 0.7402, 0.7418, 0.7322], ["O", 0.8363, 0.5185, 0.7692], ["Y", 0.2857, 0.6298, 0.606], ["Y", 0.7595, 0.8647, 0.361], ["H", 0.3091, 0.0567, 0.223], ["H", 0.4812, 0.8582, 0.187], ["H", 0.899, 0.0463, 0.1767], ["H", 0.8509, 0.5868, 0.1874], ["H", 0.2766, 0.5182, 0.9286], ["H", 0.8259, 0.9428, 0.8578], ["H", 0.8216, 0.3827, 0.8994], ["H", 0.9636, 0.0486, 0.9181]]}, "structure_after_r2scan": {"lattice_angstrom": [[11.0, 0.0, 0.0], [-5.5, 9.526, 0.0], [0.0, 0.0, 26.305]], "sites_fractional": [["Mo", 0.1718, 0.7318, 0.0562], ["S", 0.8395, 0.3993, 0.996], ["S", 0.8379, 0.3973, 0.1148], ["Mo", 0.3388, 0.0651, 0.0541], ["S", 0.0059, 0.7306, 0.9954], ["S", 0.0054, 0.7349, 0.1141], ["Mo", 0.1733, 0.2312, 0.0536], ["S", 0.8383, 0.8977, 0.9938], ["S", 0.8369, 0.8956, 0.1115], ["Mo", 0.3369, 0.5642, 0.0544], ["S", 0.0067, 0.2347, 0.9958], ["S", 0.0065, 0.2314, 0.1131], ["Mo", 0.5059, 0.8976, 0.054], ["S", 0.1698, 0.5671, 0.9969], ["S", 0.173, 0.5657, 0.1156], ["Mo", 0.5059, 0.3974, 0.0541], ["S", 0.1727, 0.0651, 0.9936], ["S", 0.172, 0.065, 0.1132], ["Mo", 0.6708, 0.7297, 0.0529], ["S", 0.3395, 0.3983, 0.9949], ["S", 0.3387, 0.3971, 0.1134], ["Mo", 0.8381, 0.0644, 0.0535], ["S", 0.503, 0.7301, 0.9939], ["S", 0.5059, 0.7298, 0.1123], ["Mo", 0.6728, 0.2306, 0.0547], ["S", 0.3369, 0.8959, 0.9952], ["S", 0.341, 0.9002, 0.114], ["Mo", 0.8388, 0.5653, 0.0552], ["S", 0.5072, 0.2309, 0.9945], ["S", 0.5055, 0.2311, 0.1136], ["Mo", 0.0062, 0.8994, 0.0533], ["S", 0.6731, 0.5633, 0.9944], ["S", 0.6705, 0.565, 0.1135], ["Mo", 0.0061, 0.4007, 0.0559], ["S", 0.6713, 0.0648, 0.9943], ["S", 0.673, 0.0636, 0.1136], ["N", 0.3363, 0.6752, 0.7996], ["Y", 0.4319, 0.9183, 0.677], ["Y", 0.5993, 0.3292, 0.6184], ["Y", 0.1682, 0.0331, 0.8581], ["O", 0.6571, 0.8202, 0.5289], ["O", 0.5126, 0.0687, 0.3777], ["O", 0.1436, 0.8253, 0.8516], ["Y", 0.3095, 0.4741, 0.8231], ["N", 0.3605, 0.1204, 0.5052], ["O", 0.7293, 0.8556, 0.8475], ["O", 0.6877, 0.3316, 0.437], ["Y", 0.3114, 0.0263, 0.5841], ["Y", 0.0573, 0.0307, 0.2754], ["N", 0.0151, 0.1019, 0.8885], ["O", 0.5918, 0.8516, 0.3173], ["Y", 0.8069, 0.5968, 0.6944], ["Y", 0.7522, 0.5653, 0.2999], ["N", 0.9264, 0.5105, 0.3212], ["Y", 0.1208, 0.7387, 0.2713], ["O", 0.5196, 0.8472, 0.2234], ["Y", 0.4251, 0.3512, 0.5193], ["O", 0.83, 0.4614, 0.6294], ["O", 0.5779, 0.8199, 0.6362], ["N", 0.2243, 0.511, 0.8987], ["N", 0.0271, 0.1324, 0.521], ["Y", 0.0486, 0.205, 0.752], ["O", 0.0957, 0.6027, 0.4302], ["Y", 0.8131, 0.3013, 0.7833], ["O", 0.4181, 0.5346, 0.6403], ["Y", 0.7051, 0.5329, 0.4536], ["Y", 0.7656, 0.9387, 0.694], ["Y", 0.3033, 0.0253, 0.3519], ["Y", 0.6165, 0.9833, 0.5761], ["Y", 0.6013, 0.6577, 0.5882], ["O", 0.5558, 0.1131, 0.6226], ["O", 0.2383, 0.9792, 0.2573], ["O", 0.3229, 0.0381, 0.6901], ["Y", 0.5223, 0.0977, 0.4633], ["O", 0.5189, 0.5036, 0.8021], ["O", 0.7767, 0.6505, 0.3802], ["O", 0.4857, 0.9411, 0.8762], ["Y", 0.6076, 0.9453, 0.8061], ["N", 0.2344, 0.7883, 0.3398], ["Y", 0.1353, 0.3697, 0.5337], ["Y", 0.7332, 0.2798, 0.3552], ["O", 0.1715, 0.5553, 0.2633], ["N", 0.3608, 0.5885, 0.3653], ["O", 0.8209, 0.7501, 0.6185], ["Y", 0.9638, 0.9893, 0.5951], ["O", 0.0664, 0.3603, 0.8109], ["La", 0.7485, 0.6595, 0.8136], ["N", 0.5853, 0.156, 0.7927], ["N", 0.0483, 0.0839, 0.6745], ["O", 0.1821, 0.9185, 0.4207], ["O", 0.5604, 0.885, 0.7293], ["O", 0.9236, 0.6582, 0.4783], ["O", 0.9195, 0.0503, 0.2157], ["N", 0.71, 0.1276, 0.5059], ["Y", 0.1289, 0.5221, 0.3616], ["Y", 0.4695, 0.6656, 0.468], ["Y", 0.43, 0.4159, 0.356], ["N", 0.9489, 0.3054, 0.3994], ["N", 0.2277, 0.1884, 0.3392], ["Y", 0.7995, 0.9961, 0.4786], ["O", 0.3628, 0.851, 0.5849], ["Y", 0.2857, 0.751, 0.8701], ["Y", 0.0087, 0.3036, 0.8889], ["N", 0.6504, 0.4912, 0.5446], ["Y", 0.1807, 0.7396, 0.4963], ["O", 0.9732, 0.8111, 0.3048], ["N", 0.8959, 0.0425, 0.3192], ["Y", 0.5534, 0.1606, 0.875], ["O", 0.396, 0.8267, 0.4635], ["O", 0.5486, 0.5642, 0.2885], ["Y", 0.4202, 0.6573, 0.2799], ["O", 0.0354, 0.7253, 0.7055], ["Y", 0.2681, 0.311, 0.6549], ["N", 0.0714, 0.5399, 0.5466], ["La", 0.4785, 0.6315, 0.7203], ["La", 0.1161, 0.5953, 0.746], ["La", 0.4468, 0.2566, 0.764], ["O", 0.9378, 0.9656, 0.4223], ["Y", 0.9051, 0.6388, 0.566], ["Y", 0.9175, 0.314, 0.6348], ["Y", 0.011, 0.7263, 0.3897], ["O", 0.158, 0.0857, 0.7804], ["O", 0.6386, 0.8462, 0.423], ["O", 0.6022, 0.37, 0.3359], ["Y", 0.1125, 0.9464, 0.7153], ["O", 0.4849, 0.4701, 0.4414], ["O", 0.8169, 0.0824, 0.621], ["O", 0.7608, 0.22, 0.2751], ["O", 0.1327, 0.3739, 0.6158], ["O", 0.2853, 0.6869, 0.6835], ["O", 0.8834, 0.571, 0.2244], ["O", 0.373, 0.2528, 0.5988], ["O", 0.3837, 0.1982, 0.8565], ["Y", 0.7287, 0.0151, 0.2628], ["O", 0.9687, 0.3561, 0.7128], ["N", 0.8003, 0.2986, 0.8749], ["O", 0.8187, 0.088, 0.7639], ["O", 0.2768, 0.3758, 0.7374], ["La", 0.8912, 0.3726, 0.4752], ["Y", 0.4444, 0.8335, 0.3789], ["Y", 0.9419, 0.4124, 0.2515], ["O", 0.5729, 0.4057, 0.6905], ["N", 0.3621, 0.5244, 0.5344], ["Y", 0.0355, 0.1656, 0.3807], ["Y", 0.1224, 0.0099, 0.4834], ["N", 0.0885, 0.8842, 0.5552], ["N", 0.7428, 0.7412, 0.7343], ["O", 0.8289, 0.5089, 0.7699], ["Y", 0.2837, 0.6232, 0.6048], ["Y", 0.7664, 0.8427, 0.3623], ["H", 0.3184, 0.0339, 0.2359], ["H", 0.4942, 0.8462, 0.1884], ["H", 0.9174, 0.032, 0.1799], ["H", 0.8631, 0.5862, 0.1902], ["H", 0.2947, 0.5202, 0.9261], ["H", 0.8188, 0.9361, 0.8578], ["H", 0.8297, 0.3982, 0.8877], ["H", 0.9427, 0.0329, 0.9139]]}, "definitions": "The barrier for holes is the channel's valence edge less the insulator's, and that for electrons is the insulator's conduction edge less the channel's. By our own rule, the glass's valence edge passes over one filled level for every 20 anions, which in oxides usually puts it 0.2 to 0.7 eV under the highest, and with nitrogen can put it further. Its conduction edge passes over up to as many empty levels that are spread over fewer than ten atoms.", "notes_on_the_results": {"why_null": "Most of this design's stacks have no gap, so charge can cross their interfaces and pin the line-up. The mean barriers are left null, as are those of each stack with no gap."}, "run_times": ["r²SCAN and HSE06 on the channel in our DFT code, 2 runs (3 to 12 atoms): 8 to 30 s each on 16 vCPUs (AMD EPYC, Intel Xeon).", "melt, quench and vibrations of the glass with PET-MAD, 6 runs (99 atoms): 1,767 to 1,987 s each on 4 vCPUs (AMD EPYC).", "r²SCAN relaxation of the glass in our DFT code, 6 runs (99 atoms): 132 to 660 s each on 16 vCPUs (AMD EPYC, Intel Xeon).", "levels of the glass in our DFT code, once with HSE06 and twice with dielectric-dependent PBE0, 6 runs (99 atoms): 228 to 455 s each on 16 vCPUs (AMD EPYC).", "melt and quench of the film with PET-MAD, 16 runs (122 atoms): 691 to 2,136 s each on 4 vCPUs (AMD EPYC, Intel Xeon).", "relaxation of the sheet on the film with PET-MAD and D3, 16 runs (158 atoms): 229 to 1,014 s each on 4 vCPUs (AMD EPYC, Intel Xeon).", "r²SCAN+rVV10 relaxation of the stack in our DFT code, 16 runs (158 atoms): 66 to 253 s each on 16 vCPUs (AMD EPYC, Intel Xeon)."]}